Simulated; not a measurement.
{"formula": "Ge4As2Te7", "space_group": "R-3m", "property": "quasiparticle band gap", "method": {"name": "G₀W₀ from HSE06, without phonons or spin–orbit coupling", "program": "dft", "known_error": "In our tests on six crystals whose gaps in r²SCAN are too narrow to start from, G₀W₀ from HSE06 without spin–orbit coupling was 0.1 to 0.5 eV wider than the measured gap."}, "notes": ["Spin–orbit coupling on Te can narrow the gap by tenths of an eV or more where its p or d states form a band edge, above all a degenerate one.", "The DFT code gives the quasiparticle levels, and our own scripts extrapolate them in plane waves and k-points and interpolate them onto a denser mesh of k-points.", "Coordinates of k are in the reciprocal axes of the conventional cell."], "structure": {"cell": {"a": 4.141, "c": 71.052}, "sites": [["Ge", "6c", 0, 0, 0.0737], ["Ge", "6c", 0, 0, 0.3088], ["As", "6c", 0, 0, 0.4569], ["Te", "3a", 0, 0, 0], ["Te", "6c", 0, 0, 0.145], ["Te", "6c", 0, 0, 0.2358], ["Te", "6c", 0, 0, 0.3822]], "relaxed_in": "r²SCAN+rVV10", "starting_structure": "a calculated one from the Materials Project"}, "values": {"band_gap_eV": 0.31, "gap_type": "indirect", "valence_top_at": "Γ", "conduction_bottom_at": "near k = (0.08, 0.08, 0)", "least_direct_gap_eV": 0.45, "least_direct_gap_at": "Γ", "numerical_error_eV": 0.06, "quasiparticle_weight_at_valence_top": 0.78, "quasiparticle_weight_at_conduction_bottom": 0.77, "gap_between_the_same_states_in_HSE06_eV": 0.35, "gap_between_the_same_states_with_bare_exchange_eV": 2.8, "band_gap_with_spin_orbit_eV": null}, "ground_state": {"method": "r²SCAN+rVV10", "program": "dft", "energy_above_hull_meV_per_atom": 38, "band_gap_eV": 0.14, "band_gap_with_spin_orbit_eV": 0.0, "magnetic_order": "none"}, "notes_on_the_results": {"notes": ["At their nearest, the two edges' k-points lie 0.23 Å⁻¹ apart.", "On 49 k-points, with the screening and the empty bands cut off at 100 eV, G₀W₀'s gap is an unconverged 0.28 eV. Extrapolating the mesh, from 25 and 49 points, changes that by −0.03 eV. Extrapolating the basis, by runs with harder PAW files and cutoffs of up to 260 eV on a coarser mesh, and by a remainder that is fitted to higher cutoffs in small cells, changes it by +0.06 eV. An edge lies between the mesh's points, where the correction is interpolated. The numerical error is about ±0.06 eV, mostly from the basis.", "The gap with spin–orbit coupling isn't given as a value. The coupling leaves r²SCAN with little or no gap. Adding its shifts all the same would leave 0.25 eV, which may be far out."]}, "run_times": {"this_property": ["G₀W₀@HSE06 quasiparticle energies with their ground state, 3 runs (13 atoms): from 31 s (4 k-points, 958 bands, 105 eV screening cutoff) to 49 s (25 k-points, 898 bands, 100 eV screening cutoff) on 16 vCPUs (AMD EPYC), summing to 2.1 min.", "G₀W₀@HSE06 quasiparticle energies with their ground state, 2 runs (13 atoms): 91 s (49 k-points, 898 bands, 100 eV screening cutoff) and 2.8 min (4 k-points, 3,447 bands, 260 eV screening cutoff) on 60 vCPUs (Intel Xeon).", "G₀W₀@HSE06 quasiparticle energies with their ground state (13 atoms, 4 k-points, 898 bands, 100 eV screening cutoff): 33 s on 4 vCPUs (AMD EPYC).", "r²SCAN+rVV10 single point with band energies, 2 runs (13 atoms, 64 k-points): 9 s (bands at 1 k-point) and 12 s (bands at 11 k-points) on 4 vCPUs (AMD EPYC).", "r²SCAN single point, 2 runs (13 atoms): 8 s (49 k-points) and 14 s (169 k-points) on 4 vCPUs (Intel Xeon 6975P-C).", "r²SCAN single point with band energies, 5 runs (13 atoms, 64 k-points): from 11 s (bands at 15 k-points) to 41 s (bands at 49 k-points) on 4 vCPUs, summing to 89 s.", "r²SCAN+SOC single point with band energies (13 atoms, 49 k-points, with a search for the band edges over many further k-points): 29 s on 16 vCPUs (AMD EPYC).", "Together these used 5.1 vCPU-hours."]}}